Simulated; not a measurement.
{"formula": "C7H10N2O2", "space_group": "P-1", "property": "Bader charges", "method": {"name": "r²SCAN+rVV10, with Bader's analysis of the density", "program": "our DFT code", "known_error": "In our tests on over 100 crystals, our DFT code's and VASP's mean charges of an element differed by 0.01 e in the median, and by about 0.3 e at most, in perchlorates, where our DFT code's match a calculation with all the electrons."}, "notes": ["Sites are numbered by element in the order of the structure's list, and are given only where an element's atoms differ by 0.05 e or more.", "A Bader charge is not an oxidation state: in a salt it's usually smaller, and in an alloy it also counts how the atoms share the space.", "Our own script averages the atoms' charges, and gives any maximum of the density on a bond between two like atoms of a non-metal or metalloid to those atoms.", "The remaining notes are on the crystal's structure and ground state.", "In a crystal of molecules, the gap in r²SCAN+rVV10 was typically 35 to 45% narrower than by G₀W₀ in our tests."], "structure": {"cell": {"a": 5.886, "b": 6.059, "c": 10.677, "alpha": 90.46, "beta": 94.79, "gamma": 115.81}, "sites": [["C", "2i", 0.0273, 0.48, 0.208], ["C", "2i", 0.095, 0.8361, 0.3625], ["C", "2i", 0.1957, 0.43, 0.1212], ["C", "2i", 0.2162, 0.7092, 0.2871], ["C", "2i", 0.3223, 0.7073, 0.5018], ["C", "2i", 0.3767, 0.8681, 0.1867], ["C", "2i", 0.4075, 0.6853, 0.0966], ["H", "2i", 0.0747, 0.6724, 0.7345], ["H", "2i", 0.1111, 0.4718, 0.8445], ["H", "2i", 0.0873, 0.3245, 0.0354], ["H", "2i", 0.1209, 0.9063, 0.5601], ["H", "2i", 0.2775, 0.3193, 0.1697], ["H", "2i", 0.2663, 0.9538, 0.1389], ["H", "2i", 0.3931, 0.7342, -0.001], ["H", "2i", 0.4054, 0.31, 0.8837], ["H", "2i", 0.4488, 0.5366, 0.3767], ["H", "2i", 0.4452, -0.0131, 0.7718], ["O", "2i", 0.0376, 0.0674, 0.6796], ["O", "2i", 0.4072, 0.6718, 0.6049], ["N", "2i", 0.1624, 0.8233, 0.4864], ["N", "2i", 0.3616, 0.6491, 0.3868]], "relaxed_in": "r²SCAN+rVV10", "starting_structure": "a measured one from the Crystallography Open Database"}, "values": {"mean_charges_e": {"C": 0.56, "H": 0.12, "O": -1.25, "N": -1.33}, "charges_of_unlike_sites_e": {"C1": 0.01, "C2": 1.54, "C3": 0.01, "C4": 0.37, "C5": 1.99, "C6": 0.01, "C7": 0.0, "H1": 0.05, "H2": 0.02, "H3": 0.0, "H4": 0.53, "H5": 0.02, "H6": 0.02, "H7": 0.0, "H8": 0.02, "H9": 0.53, "H10": 0.05}, "mean_basin_volumes_Å3": {"C": 7.0, "H": 5.7, "O": 17.5, "N": 13.4}}, "ground_state": {"method": "r²SCAN+rVV10", "program": "our DFT code", "energy_above_hull_meV_per_atom": 112, "magnetic_order": "none"}, "notes_on_the_results": {"notes": ["The remaining notes are on the crystal's structure and ground state.", "Its volume ends 6% smaller than in the measured structure from which it began. The calculation leaves out thermal and zero-point expansion."]}, "run_times": {"this_property": ["Our DFT code, r²SCAN+rVV10 single point with Bader charges (42 atoms, 120 k-points): 18 s on 16 vCPUs (AMD EPYC)."]}}